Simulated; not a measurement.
{"formula": "MgAl2O4", "space_group": "Pnma", "property": "point defect", "of": {"defect": "Li on Mg's site"}, "method": {"name": "r²SCAN supercell at one k-point, searched from several starting structures in PBEsol, relaxed in VASP, given its energies by single points in our DFT code, corrected for its size, and set against HSE06's band edges", "program": "VASP 6.6.1 for the supercells' structures, with our DFT code for their energies, our DFT code for the band edges and the permittivity, and pydefect 0.10.1 for the correction", "known_error": "Twenty-four acceptors' levels were 0.26 eV from measured ones on average, and mostly too deep, and localised holes were up to 0.8 eV too deep; formation energies were 0.5 eV off for Schottky and Frenkel pairs, nearly all in halides, and a like calculation of neutral oxygen vacancies was 0.8 eV off. All those tests but the oxygen vacancies' had VASP's energies for the supercells, and not our DFT code's. The cells weren't relaxed again in our DFT code, which would usually change the energies only slightly. A capture's relaxation and emission peak are more sensitive to that."}, "notes": ["Charges from +1 to −1 were calculated, in a supercell of 112 atoms whose images lie 10.3 Å apart. There, at one mean-value k-point, away from Γ, VASP relaxed nine defect structures with PBEsol, and then, with r²SCAN, the best at each charge that the defect held. A relaxation stops, often at its first step in the second functional, once it is predicted to gain under 4 meV more in the first or 8 meV in the second, and that gain is counted. One that runs out of steps may have up to 50 meV left. The size correction (after Kumagai and Oba) uses a static permittivity of 12 to 20 by axis.", "The remaining notes are on the crystal's structure and ground state.", "The measured crystal that matches it was made under high pressure, and may be only metastable at normal pressure.", "A real form can lie above another if it is made at high pressure or temperature. DFT can also misrank two forms, as r²SCAN puts rutile above anatase, and hcp Co above bcc.", "The gap in r²SCAN is typically 20 to 30% too narrow, by our tests."], "caution": "Some of these results are doubtful; see the notes after them.", "structure": {"cell": {"a": 8.661, "b": 2.784, "c": 9.932}, "sites": [["Mg", "4c", 0.2451, 0.25, 0.1524], ["Al", "4c", 0.0585, 0.25, 0.3834], ["Al", "4c", 0.0868, 0.25, 0.8967], ["O", "4c", 0.0883, 0.25, 0.5706], ["O", "4c", 0.2992, 0.25, 0.8315], ["O", "4c", 0.3799, 0.25, 0.5292], ["O", "4c", 0.4638, 0.25, 0.2838]], "relaxed_in": "r²SCAN", "starting_structure": "a measured one from the Crystallography Open Database"}, "values": {"host_band_gap_eV": 7.13, "stable_charges": [0, -1], "further_charges_may_be_stable": true, "transition_levels": [{"charges": "0/-1", "above_valence_band_eV": 1.36, "below_conduction_band_eV": 5.77, "kind": "hole localised at the defect"}], "formation_energy_with_fermi_level_at_valence_band_top_eV": {"0": 1.44, "-1": 2.81}, "formation_energy_with_fermi_level_in_mid_gap_eV": -0.76, "growth_for_these_energies": {"favours_the_defect": "most", "chemical_potentials_from_elements_at_0_K_eV": {"Li": -3.37, "Mg": -4.85}, "in_equilibrium_with": ["the phases into which the crystal would decompose, in its place", "O₂ gas at 1000 K and 1 bar", "solid MgO from the Materials Project", "solid Mg₃Al₁₄O₂₄ from the Materials Project", "solid LiAl₅O₈ from the Materials Project"]}, "unpaired_electrons": {"0": 1, "-1": 0}, "capture_of_a_carrier": {"charge_before": 0, "captures": "electron", "zero_phonon_line_eV": 5.77, "relaxation_energy_eV": 1.8, "mean_phonon_energy_meV": 75, "huang_rhys_factor": 23.9, "classical_barrier_to_nonradiative_capture_eV": 2.19, "emission_peak_if_radiative_eV": 3.97, "emission_width_at_300_K_eV": 0.92}}, "ground_state": {"method": "r²SCAN", "program": "our DFT code", "energy_above_hull_meV_per_atom": 90, "magnetic_order": "none"}, "notes_on_the_results": {"notes": ["Aligned by the mean electrostatic potential, HSE06's valence-band top lies 0.88 eV below r²SCAN's, and its conduction-band bottom 0.03 eV above r²SCAN's, whose gap is 6.23 eV with the supercell's settings. Unless it is said below, a deep level stays put while those edges move, so its depth changes by that edge's shift.", "The formation energies and levels are from single points in our DFT code with r²SCAN, at the same k-point, on the structures that VASP relaxed: the perfect cell's and the defect's at charges of +1 and −1, and also as the trapped hole distorts it. The elements' energies are our DFT code's too, as the chemical potentials are. The structures, the spins, the orbitals that decide which states count and the relaxation that follows a capture are VASP's. So are r²SCAN's own gap and band edges above, and the energy by which the perfect crystal traps a carrier, which therefore compares only roughly with the energies here.", "At the level (0/−1) the hole is localised on a pair of O that were 2.59 Å apart. Its energy is taken from the orbital that it empties, in the distorted cell with that orbital filled, since r²SCAN would spread it out, and moves with the valence-band top from r²SCAN to HSE06. It isn't known whether the defect can turn positive, since no starting structure put a second hole into the first one's distortion.", "At a charge of −1, it has 8 O at 2.11 to 2.63 Å, where Mg had 8 O at 2.15 to 2.52 Å. At a charge of 0 the defect has the localised hole. It is shared by two O, which close from 2.59 to 2.28 Å and hold 50% and 32% of its orbital.", "These energies put the crystal 49 meV per atom above its competing phases of other formulas, so it is taken as level with them, which narrows the chemical potentials' range or fixes them.", "At a charge of 0 the defect can capture an electron from the conduction-band bottom, which frees 5.77 eV. The atoms then move, by 1.8 amu^½ Å in mass-weighted distance, and give 1.80 eV to phonons, so the emission peaks at 3.97 eV. Of that relaxation, 0.49 eV is the correction for the cell's size, mostly for the ions' polarisation beyond it. The motion and its forces are only those within the cell. By the forces that set off that motion, the phonons' mean energy is 75 meV, and so the Huang–Rhys factor is 24. That makes the band 0.87 eV wide at half its height in the cold, and 0.92 eV at 300 K. The two states' parabolas cross 2.2 eV up, which is the classical barrier to capture without light. Any error in HSE06's gap passes into these energies. Stiff modes rule the phonons' mean energy, so the Huang–Rhys factor is a lower bound. In our tests in GaN, this method's emission peaks were 0.15 to 0.9 eV too low.", "By this method a hole also traps itself in the perfect crystal, by 1.00 eV, so no more than the rest of its depth binds it to the defect.", "With the Fermi level at the valence-band top, the formation energy is 2.69 eV at a charge of +1. By these runs that charge is never stable, and in a larger cell the defect may not keep it.", "O₂ is taken as no richer than at 1000 K and 1 bar, and all else is at 0 K. With the Fermi level less than 4.33 eV below the conduction-band bottom its energy is below zero, so it would form until it had pushed the Fermi level back.", "Only the nearest neighbours are listed, so longer bonds may be left out. HSE06 often makes so wide a gap too narrow, by a few tenths of an eV or, in the widest, by over 2 eV, so levels may lie further from one edge or both than is given, and one just inside the true gap may be missed. The edges' error also passes into the formation energies of charged states, and of those with a shallow or localised carrier.", "The remaining notes are on the crystal's structure and ground state.", "The crystal lies 90 meV per atom above another structure of this formula, a measured one (COD 9005807) in space group Fd-3m."]}, "run_times": {"this_property": ["Our DFT code, r²SCAN single point, 5 runs: from 9 s (28 atoms, 40 k-points) to 25 s (112 atoms, 1 k-point) on 4 vCPUs, summing to 1.7 min.", "Our DFT code, HSE06 single point (28 atoms, 24 k-points): 32 s on 16 vCPUs (AMD EPYC).", "Our DFT code, r²SCAN single point with band energies, 2 runs (28 atoms, 108 k-points): 18 s (bands at 14 k-points) and 39 s (bands at 4 k-points) on 4 vCPUs (Intel Xeon).", "Our DFT code, r²SCAN DFPT Γ-point phonons, permittivity and Born charges with their ground state (28 atoms, 40 k-points, further k-points of its own for the field's response): 45 s on 16 vCPUs (AMD EPYC).", "pydefect, finite-size charge corrections, 18 runs: 2 to 6 s each on 4 vCPUs, summing to 44 s.", "Its runs, timed or not, include those on the perfect crystal, and any on an element, but not those behind its hull of competing phases."]}}